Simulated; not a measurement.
{"film": "amorphous InGaZnO₄ of low density (4.75 g/cm³)", "defect": "one added H", "method": "Plane-wave PAW DFT in VASP 6.6.1, with the potentials In_d, Ga_d_GW, Zn, O and H, at 450 eV, in a periodic amorphous cell of about 72 metal atoms, made self-consistent at the one k-point (¼, ¼, ¼). Each run begins with a rough one in PBEsol, which in a charged cell gives a BRMIX warning, as it starts from neutral atoms. Every run is a single point at a structure that r²SCAN relaxed in our DFT code, in a cell that a learned potential had quenched. A defect's structure is a minimum from a search about one site. It needn't be the lowest there, nor its charge the stable one. The cell has one defect for about 100 O, and a uniform background cancels any charge. Its O are matched to the perfect film's by the least movement, which also names any vacant site, and a distance from the defect is from the nearest of that site and its H. r²SCAN and LAK are meta-GGAs, and HSE06 is a screened hybrid. A shift is a core electron's binding energy, as XPS sees it, less its element's mean in the perfect cell. An initial-state shift has no hole, and is that of the depth of r²SCAN's 1s level, for the metals too. A shift with the hole comes from the cost in total energy of taking an electron from one atom's O 1s, In 3d, Ga 2p or Zn 2p shell and out of the cell, while the valence electrons relax, without spin, and the atoms and the other core electrons are held. That cost less the 1s level's depth is set against its mean over eight O, or two atoms of that metal, drawn at random from the perfect cell, and the difference is added to the initial-state shift. A defect's cell is aligned with the perfect one on the levels of the half of the atoms that lie furthest from the defect. The atoms described are any hydroxyl's O, the nearest metal to any H on metal and, where electrons are trapped, the nearby metal or pair of metals whose spheres gain most s electrons in r²SCAN. Beside an H, those must also match the metals that hold the electrons in our DFT code. If that leaves no O or no metal, the most changed one is added, which is that within 4 Å whose 1s level the defect moves most, up or down. In, Ga and Zn count as bonded to O within 2.65, 2.35 and 2.5 Å, and to H within 2.45, 2.2 and 2.25, and H to O within 1.3.", "film's_making": "The film is modelled by 8 cubic, periodic and stoichiometric cells of 168 atoms, with no surface and no hydrogen of their own. A learned potential cooled each from a melt, at 10 K/ps from 1,900 to 700 K, in a swollen box that it then released, which left it less dense, with wider voids. r²SCAN relaxed the cells to zero pressure, though a cube keeps a shear stress of about 1 GPa, and aged them: it put a vacancy (neutral, and +2) or a proton at each O, or a hydride beside each metal atom, relaxed, undid that and relaxed again, and kept any form that was over 0.04 eV lower with no O–O or metal–metal bond. A wider search can still find lower ones. A sputtered or ALD film isn't made so, and its structure may differ.", "known_errors": "An initial-state shift can have the wrong sign beside a defect: in our first 450 or so defects, r²SCAN's hole added 0.4 to 1.0 eV at a hydroxyl, and took 0.3 to 1.0 eV from a metal with trapped electrons, 0.2 ± 0.1 from a hydride's metal and 0.1 ± 0.2 from an O beside a vacancy. Beside a charged defect that was alone, with no free carriers, the shifts would be roughly 0.2 eV higher for each positive charge and lower for each negative one, which can be 100% of them, and that isn't added. The few drawn atoms leave the zero of the shifts with a hole unsure by about 0.04 eV, or 8% of a shift of 0.5 eV. In five defects' cells, a cutoff of 600 eV or four k-points moved r²SCAN's shifts by at most 0.01 eV, or 2% of their mean size. Between gases, such shifts were within about 5% of those of PySCF with all electrons, though each metal had only two or three gases. No larger cell was tried, and no second code has repeated a film.", "lab_check": "Against hydroxyls' measured O 1s shifts in eight crystalline hydroxides and oxyhydroxides, r²SCAN's were 14% (0.16 eV) off on average, mostly too small, which passes our bar of 25%. LAK's and HSE06's were 12% off. In amorphous InGaZnO₄, ZnGa₂O₄ and ZnAl₂O₄, seven separations of O 1s from a metal's line, less the same in that metal's own oxide, were 92% (0.23 eV) off in r²SCAN, which misses that bar, though the sources themselves scatter by 0.1 to 0.3 eV. The shifts of metal–metal bonds in GaSe and InSe had the right sign and were 33% too small, but are too few for a test. No shift at a vacancy or a hydride was checked.", "series": "XPS shifts: added H atoms in amorphous InGaZnO₄ of low density (4.75 g/cm³)", "cell": {"name": "cell 8, site 99", "atoms_with_no_defect": "In24 Ga24 Zn24 O96", "side_Å": 13.98, "film's_density_g/cm³": 4.75}, "charge": "−1", "hydrogen_is": "a hydroxyl", "atoms_within_4_Å_of_the_defect_or_described_below,_by_their_numbers_in_this_cell,_xyz_in_Å": "H 168: 0.00 0.00 0.00; O 133: 0.41 0.63 -0.61; O 77: -2.22 -0.23 -0.86; Zn 57: 1.57 1.76 0.56; O 154: 1.52 -1.99 -0.50; O 100: 2.20 0.17 1.43; In 20: -1.16 1.27 -2.02; In 19: 1.72 -0.61 -2.14; Zn 50: -2.15 -1.95 -0.09; In 6: 1.53 -1.92 1.63; O 99: 0.02 -0.94 2.80; O 148: 0.51 2.37 2.15; O 132: -0.86 -3.17 0.66; O 104: 0.65 1.08 -3.14; O 167: -2.86 -1.01 1.87; Zn 62: 0.49 -3.46 -0.77; O 91: -2.50 2.40 1.03; In 9: -3.51 0.70 0.53; In 16: 1.08 0.82 3.40; Ga 42: -1.71 -0.46 3.29; O 79: -1.07 3.26 -1.51; Ga 28: -1.28 2.64 2.42; O 72: 3.52 0.47 -1.60; In 23: 2.74 3.87 -0.08", "about_this_form": ["Its H is bonded as at charge +1, and metals nearby trap the two further electrons. Except in Ga-rich films with no In, such forms nearly always lie over their site's form at +1 in HSE06, even with the Fermi level at the conduction edge.", "The film doesn't go back once this defect is undone, so its changes include a lasting rearrangement."], "atoms": [{"line": "O 1s of atom 133", "is": "a hydroxyl's O", "neighbours_(and_how_many_O_each_metal_has)": "Zn at 2.00 Å (3 O), In at 2.20 Å (5 O), In at 2.36 Å (6 O); H at 0.966 Å", "from_the_defect_Å": 0.97, "in_the_perfect_film": "Zn at 1.90 Å (4 O), Zn at 2.01 Å (4 O), In at 2.16 Å (6 O), In at 2.25 Å (6 O)", "moved_from_there_Å": 1.33, "initial-state_shift_in_r²SCAN_eV": 0.59, "of_which_the_change_from_the_perfect_film_eV": 1.03, "shift_with_the_hole_eV": {"r²SCAN": 1.24, "LAK": 1.37, "HSE06": 1.24}}, {"line": "In 3d of atom 23", "is": "a metal with a share of the trapped electrons", "neighbours": "O at 2.12, 2.18 and 2.18 Å; nearest metal Zn at 2.49 Å", "from_the_defect_Å": 4.74, "in_the_perfect_film": "O at 2.06, 2.07, 2.08 and 2.12 Å; nearest metal Zn at 2.99 Å", "moved_from_there_Å": 0.28, "s_electrons_gained_in_r²SCAN": 0.2, "initial-state_shift_in_r²SCAN_eV": 0.06, "of_which_the_change_from_the_perfect_film_eV": -0.4, "shift_with_the_hole_eV": {"r²SCAN": -0.39, "LAK": -0.37, "HSE06": -0.43}}, {"line": "Zn 2p of atom 57", "is": "a metal with a share of the trapped electrons", "neighbours": "O at 1.93, 2.00 and 2.00 Å; nearest metal In at 2.49 Å", "from_the_defect_Å": 2.43, "in_the_perfect_film": "O at 1.90, 1.95, 2.07 and 2.07 Å; nearest metal In at 3.01 Å", "moved_from_there_Å": 0.77, "s_electrons_gained_in_r²SCAN": 0.06, "initial-state_shift_in_r²SCAN_eV": 0.17, "of_which_the_change_from_the_perfect_film_eV": -0.02, "shift_with_the_hole_eV": {"r²SCAN": -0.34, "LAK": -0.38, "HSE06": -0.42}}], "other_atoms_within_4_Å": {"columns": "the atom (and its neighbours), its distance from the defect in Å, its initial-state shift in r²SCAN, and the change in that from the perfect film, in eV", "rows": ["O 77 (In2Zn) 2.39 -0.10 0.08", "O 154 (In2Zn) 2.55 -0.05 0.68", "O 100 (In2GaZn, was InGaZn2) 2.63 -0.62 -1.24", "In 20 (5 O, was 4 O) 2.65 0.00 -0.22", "In 19 (6 O) 2.81 -0.05 0.14", "Zn 50 (4 O) 2.91 0.61 0.48", "In 6 (5 O, was 6 O) 2.94 0.10 0.48", "O 99 (In2Ga) 2.95 -0.13 0.12", "O 148 (InGaZn) 3.24 -0.40 -0.38", "O 132 (GaZn2, was InGaZn2) 3.35 0.36 0.02", "O 104 (In3Zn) 3.39 -0.24 -0.54", "O 167 (In2GaZn) 3.56 0.80 0.08", "Zn 62 (3 O) 3.58 0.68 0.19", "O 91 (In2Ga) 3.62 0.05 -0.13", "In 9 (5 O) 3.62 0.02 0.03", "In 16 (5 O) 3.66 -0.19 -0.45", "Ga 42 (4 O) 3.74 0.04 -0.19", "O 79 (In3) 3.75 -0.38 -0.08", "Ga 28 (4 O) 3.81 -0.18 -0.29", "O 72 (InGaZn) 3.89 -0.05 0.42"]}, "initial-state_shifts_in_r²SCAN_of_the_cell's_95_O_other_than_a_hydroxyl's": {"mean_change_from_the_perfect_film_of_the_11_within_4_Å_eV": -0.09, "greatest_eV": {"here": 0.8, "at_the_same_sites_in_the_perfect_film": 0.72}, "number_over_+0.8_eV": {"here": 0, "at_the_same_sites_in_the_perfect_film": 0}}, "rough_addition_to_the_shifts_beside_the_defect_if_it_were_alone,_with_no_background_or_free_carriers,_as_a_point_charge_in_the_film's_calculated_static_permittivity_eV": -0.31, "mean_seconds_for_one_hole_on_16_vCPUs,_with_the_last_two_starting_from_r²SCAN's_orbitals": {"the start in PBEsol": 392, "r²SCAN": 713, "LAK": 881, "HSE06": 3069}, "run_times": ["r²SCAN ground state, with core levels and field gradients, in VASP, 2 runs (168 to 169 atoms): 868 to 1,334 s each on 16 vCPUs (AMD EPYC).", "single points with a core hole in r²SCAN, then LAK, then HSE06, in VASP, 3 runs (169 atoms): 4,530 to 5,739 s each on 16 vCPUs (AMD EPYC, Intel Xeon).", "LAK ground state, with core levels and field gradients, in VASP (169 atoms): 1,519 s on 16 vCPUs (AMD EPYC).", "HSE06 ground state, with core levels and field gradients, in VASP (169 atoms): 4,184 s on 16 vCPUs (AMD EPYC)."]}